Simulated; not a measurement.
{"formula": "HfZr2B6", "space_group": "P6/mmm", "property": "optical response and colour of a metal", "method": {"name": "r²SCAN", "program": "dft", "known_error": "In our tests on 21 metals, its reflectance near 633 nm missed the measured one by 4 percentage points in the median, but by 19 to 28 in copper, TiN and AuAl₂, and in an earlier test by 38 in VN."}, "notes": ["The spectrum is that of independent particles, without local fields or spin–orbit coupling. The free electrons' damping isn't calculated, but taken as 0.1 eV. The transitions between bands are smeared by 0.1 eV, and their lifetimes, which would smooth peaks and dips, are left out.", "A reflectance is a flat surface's at normal incidence, and the colour is that of its mirror reflection in daylight. They and ε are means over polarisations. The film is free-standing and has that mean ε, and the sunlight is AM1.5G. The sphere is far smaller than the wavelength, and a value for a range is a mean over photon energy.", "The lowest plasmon is taken as the first energy at which ε₁ rises through zero with an ε₂ under 2, or under 5 if that zero is sharp. The strongest peak of energy loss can lie far higher. Over 8 eV ε₁ often grazes zero, so the plasmon can be many eV wide, and another zero could have counted. Its energy hasn't been tested against measurement."], "structure": {"cell": {"a": 5.469, "c": 3.527}, "sites": [["Hf", "1a", 0, 0, 0], ["Zr", "2c", "1/3", "2/3", 0], ["B", "6k", 0.332, 0, 0.5]], "relaxed_in": "r²SCAN", "starting_structure": "a calculated one from the Alexandria database"}, "values": {"unscreened_plasma_energy_of_free_electrons_eV": 4.6, "least_unscreened_plasma_energy_over_polarisations_eV": 4.47, "polarisation_of_plasmon_and_onset": "none, as they are those of the mean ε", "lowest_plasmon_eV": 21.13, "interband_onset_eV": null, "reflectance_percent": {"450 nm": 50, "550 nm": 52, "633 nm": 53, "650 nm": 54}, "permittivity_at_633_nm": {"ε1": 3.0, "ε2": 22}, "interband_ε2": {"0.5 eV": 18, "0.75 eV": 24, "1 eV": 27, "1.25 eV": 27, "1.5 eV": 27, "2 eV": 21, "3 eV": 14, "5 eV": 8.1}, "colour_CIELAB": {"L*": 77, "a*": 0, "b*": 2, "C*": 2}, "sunlight_absorbed_by_an_opaque_piece_percent": 45, "daylight_through_a_10_nm_film_percent": 21, "width_of_hyperbolic_range_eV": 0.0, "absorption_of_a_small_sphere_in_water_um2_per_um3": {"400 to 700 nm": 14, "700 to 1350 nm": 4.7}, "mean_interband_ε2_from_800_to_2500_nm": 25}, "ground_state": {"method": "r²SCAN", "program": "dft", "energy_above_hull_meV_per_atom": 1, "magnetic_order": "none"}, "notes_on_the_results": {"notes": ["The free electrons' plasma energy is 4.60 eV (4.7 across c and 4.5 along c). The mean ε₁ first rises through zero at 0.79 eV, but with an ε₂ of 29 that is too damped to count as a plasmon. The lowest zero that is sharp, or has little loss, is the plasmon at 21.13 eV.", "Up to 8 eV, the mean ε₂ of the transitions between bands has a local peak of 27 at 1.2 eV. It is already over 1 at 0.3 eV, the lowest energy that is looked at, so no onset is given. A clear window, in which it stays under 1 just above the plasmon, is looked for only where the plasmon lies under 5 eV.", "The absorption of a small sphere of it in water has no strong, clear peak between 0.5 and 5 eV, but rises to 52 μm² per μm³ by 5 eV. The sphere's plasmon needs ε₁ near −3.5 and a small ε₂.", "From 4.51 eV to 5.19 eV, ε₁ is negative for one polarisation and positive for another, and that is the widest of several such stretches. But to count as hyperbolic it has to be larger in size than ε₂ in both, and no such range is 0.05 eV wide. Within that stretch it comes nearest at 4.94 eV, where ε is 1.4 + 8.1i across c and −1.5 + 8.4i along c."]}, "run_times": {"this_property": ["r²SCAN single point with independent-particle optics (9 atoms, 768 k-points, 83 bands, k·p interpolation between the k-points): 62 s on 4 vCPUs (AMD EPYC)."]}}